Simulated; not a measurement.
{"formula": "Th2Se5", "space_group": "Pbcn", "property": "formation and cohesive energy", "units": {"formation energy": "eV per atom", "cohesive energy": "eV per atom"}, "notes": ["The measured volume is a single paper's, mostly at room temperature, and other papers' can differ from it by 1 or 2%.", "These energies are for 0 K, without zero-point motion, and without spin–orbit coupling unless their method names it.", "The starting structure is a measured one from the Crystallography Open Database, with 28 atoms in the primitive cell.", "A method without structure_from relaxed the crystal itself. Its time sums all of its runs on this crystal, with any search of magnetic orders. A method with structure_from starts from that ground state, whose runs its time leaves out, and so does one with relaxed_again_from, which then relaxes the crystal by its own method. Runs on elements and free atoms, which many crystals share, are mostly left out too. Machines differ, so like runs' times can differ severalfold. K-points are counted before symmetry."], "calculated": {"the local density approximation": [], "GGAs": [{"method": "BLYP", "program": "our DFT code", "values": {"formation energy": -1.514}, "volume_above_measured_percent": 9.7, "vCPU_hours": 1.4, "longest_run": "Our DFT code, BLYP single point (28 atoms, 72 k-points): 83 s on 4 vCPUs (Intel Xeon)"}, {"method": "PBE", "program": "VASP 6.6.1", "values": {"formation energy": -1.543}, "volume_above_measured_percent": 2.9}, {"method": "PBE", "program": "our DFT code", "values": {"formation energy": -1.543}, "volume_above_measured_percent": 2.8, "vCPU_hours": 2.1, "longest_run": "Our DFT code, PBE single point (28 atoms, 3×3×3 k-mesh, spin-polarised): 1.9 min on 4 vCPUs (Intel Xeon)"}, {"method": "PBEsol", "program": "our DFT code", "values": {"formation energy": -1.583}, "volume_above_measured_percent": -1.5, "vCPU_hours": 1.8, "longest_run": "Our DFT code, PBEsol single point (28 atoms, 3×3×3 k-mesh, spin-polarised): 1.7 min on 4 vCPUs (Intel Xeon)"}, {"method": "revPBE", "program": "our DFT code", "values": {"formation energy": -1.46}, "volume_above_measured_percent": 4.6, "vCPU_hours": 1.9, "longest_run": "Our DFT code, revPBE relaxation (28 atoms, 3×3×3 k-mesh, 7 steps): 74 s on 16 vCPUs (Intel Xeon)"}, {"method": "RPBE", "program": "our DFT code", "values": {"formation energy": -1.435}, "volume_above_measured_percent": 5.3, "vCPU_hours": 1.6, "longest_run": "Our DFT code, RPBE single point (28 atoms, 3×3×3 k-mesh, spin-polarised): 1.9 min on 4 vCPUs (Intel Xeon)"}], "GGAs with dispersion forces": [{"method": "BEEF-vdW", "program": "VASP 6.6.1", "values": {"formation energy": -1.541}, "volume_above_measured_percent": 4.5}, {"method": "optB88-vdW", "program": "VASP 6.6.1", "values": {"formation energy": -1.623}, "volume_above_measured_percent": 3.4}, {"method": "rVV10", "program": "VASP 6.6.1", "values": {"formation energy": -1.539}, "volume_above_measured_percent": 6.6}, {"method": "vdW-DF2", "program": "VASP 6.6.1", "values": {"formation energy": -1.559}, "volume_above_measured_percent": 13.4}], "meta-GGAs": [{"method": "LAK", "program": "VASP 6.6.1", "values": {"formation energy": -1.701}, "volume_above_measured_percent": 7.2}, {"method": "MS2", "program": "VASP 6.6.1", "values": {"formation energy": -1.62}, "volume_above_measured_percent": -0.2}, {"method": "OFR2", "program": "VASP 6.6.1", "notes": ["In our tests this functional took one or more elements, which it isn't run on, to energies that seem too low by over 0.1 eV per atom. A compound could do the same."], "values": {"formation energy": -1.69}, "volume_above_measured_percent": -1.0}, {"method": "revTPSS", "program": "VASP 6.6.1", "notes": ["In our tests this functional took one or more elements, which it isn't run on, to energies that seem too low by over 0.1 eV per atom. A compound could do the same."], "values": {"formation energy": -1.653}, "volume_above_measured_percent": 0.7}, {"method": "r²SCAN", "program": "our DFT code", "values": {"formation energy": -1.776, "cohesive energy": 5.28}, "volume_above_measured_percent": 2.7, "vCPU_hours": 1.7, "longest_run": "Our DFT code, r²SCAN single point with band energies (28 atoms, 3×3×3 k-mesh, bands at 60 k-points): 63 s on 16 vCPUs (AMD EPYC)"}, {"method": "r²SCAN", "program": "VASP 6.6.1", "values": {"formation energy": -1.777, "cohesive energy": 5.28}, "volume_above_measured_percent": 2.6}, {"method": "r²SCAN+D4", "program": "our DFT code", "values": {"formation energy": -1.802}, "volume_above_measured_percent": 1.6, "vCPU_hours": 1.5, "longest_run": "Our DFT code, r²SCAN+D4 relaxation (28 atoms, 72 k-points, 5 steps): 48 s on 16 vCPUs (AMD EPYC)"}, {"method": "r²SCAN+rVV10", "program": "our DFT code", "values": {"formation energy": -1.8, "cohesive energy": 5.54}, "volume_above_measured_percent": 1.4, "vCPU_hours": 0.94, "H100_GPU_hours": 0.0012, "longest_run": "Our DFT code, r²SCAN+rVV10 relaxation (28 atoms, 72 k-points, 5 steps): 3.6 min on 4 vCPUs (Intel Xeon Platinum 8488C)"}, {"method": "r²SCAN-L", "program": "VASP 6.6.1", "notes": ["In our tests this functional took one or more elements, which it isn't run on, to energies that seem too low by over 0.1 eV per atom. A compound could do the same."], "values": {"formation energy": -1.726}, "volume_above_measured_percent": 2.9}, {"method": "SCAN", "program": "VASP 6.6.1", "values": {"formation energy": -1.723}, "volume_above_measured_percent": 1.4}, {"method": "r²SCAN+rVV10, corrected for spin–orbit coupling", "program": "our DFT code", "structure_from": "r²SCAN+rVV10", "spin_orbit_shift_from": {"formation energy": "r²SCAN+rVV10+SOC in our DFT code"}, "values": {"formation energy": -1.794}, "H100_GPU_hours": 0.0012, "longest_run": "Our DFT code, r²SCAN+rVV10+SOC single point with band energies (28 atoms, 8 k-points, bands at 15 k-points): 4 s on one H100 GPU"}, {"method": "r²SCAN, corrected for spin–orbit coupling", "program": "our DFT code", "structure_from": "r²SCAN", "spin_orbit_shift_from": {"formation energy": "r²SCAN+SOC in our DFT code"}, "values": {"formation energy": -1.771}, "vCPU_hours": 0.22, "longest_run": "Our DFT code, r²SCAN+SOC single point with band energies (28 atoms, 8 k-points, bands at 15 k-points): 50 s on 16 vCPUs (AMD EPYC)"}], "hybrid functionals": [{"method": "B3LYP", "program": "our DFT code", "values": {"formation energy": -1.708}, "volume_above_measured_percent": 7.2, "vCPU_hours": 4.9, "longest_run": "Our DFT code, B3LYP relaxation (28 atoms, 8 k-points, 6 steps): 4.7 min on 16 vCPUs (Intel Xeon)"}, {"method": "HSE06", "program": "our DFT code", "values": {"formation energy": -1.738}, "volume_above_measured_percent": 1.4, "vCPU_hours": 4.6, "longest_run": "Our DFT code, HSE06 single point with band energies (28 atoms, 8 k-points, bands at 4 k-points): 2.7 min on 16 vCPUs (Intel Xeon)"}, {"method": "HSE06+D3", "program": "our DFT code", "values": {"formation energy": -1.838}, "volume_above_measured_percent": -3.1, "vCPU_hours": 3.9, "H100_GPU_hours": 0.0012, "longest_run": "Our DFT code, r²SCAN+rVV10 relaxation (28 atoms, 72 k-points, 5 steps): 3.6 min on 4 vCPUs (Intel Xeon Platinum 8488C)"}, {"method": "HSEsol", "program": "our DFT code", "values": {"formation energy": -1.788}, "volume_above_measured_percent": -1.3, "vCPU_hours": 13, "longest_run": "Our DFT code, HSEsol relaxation (28 atoms, 8 k-points, 6 steps): 19 min on 16 vCPUs (AMD EPYC)"}, {"method": "PBE0", "program": "our DFT code", "values": {"formation energy": -1.766}, "volume_above_measured_percent": 1.5, "vCPU_hours": 4.7, "longest_run": "Our DFT code, PBE0 relaxation (28 atoms, 8 k-points, 6 steps): 4.6 min on 16 vCPUs (Intel Xeon)"}, {"method": "r²SCAN0", "program": "our DFT code", "values": {"formation energy": -1.91}, "volume_above_measured_percent": 1.9, "vCPU_hours": 4.8, "longest_run": "Our DFT code, r²SCAN0 relaxation (28 atoms, 8 k-points, 7 steps): 4.1 min on 16 vCPUs (Intel Xeon)"}, {"method": "r²SCANh", "program": "our DFT code", "values": {"formation energy": -1.831}, "volume_above_measured_percent": 2.4, "vCPU_hours": 4.0, "longest_run": "Our DFT code, r²SCANh relaxation (28 atoms, 8 k-points, 5 steps): 2.1 min on 16 vCPUs (Intel Xeon)"}, {"method": "HSE06, corrected for spin–orbit coupling", "program": "our DFT code", "structure_from": "HSE06", "spin_orbit_shift_from": {"formation energy": "r²SCAN+SOC in our DFT code"}, "values": {"formation energy": -1.732}, "vCPU_hours": 4.1, "longest_run": "Our DFT code, HSE06+SOC single point with band energies (28 atoms, 8 k-points, bands at 4 k-points): 7.2 min on 32 vCPUs (AMD EPYC)"}]}, "without_a_value": [{"methods": ["revPBE+D3 in our DFT code"]}, {"methods": ["r²SCAN+D3 in our DFT code"]}, {"methods": ["r²SCAN in ABINIT"], "why": "Our set-up doesn't run it."}, {"methods": ["PBE+D3 in our DFT code"]}], "notes_on_the_results": {"notes_on_several_methods": [{"methods": ["LDA", "AM05", "PBEsol in VASP 6.6.1", "optB86b-vdW", "rev-vdW-DF2", "vdW-DF-cx", "vdW-DF3-opt2", "HSE06 in VASP 6.6.1"], "note": "Its relaxed structure has space group P4_2/nmc."}]}}